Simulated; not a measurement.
{"fragment": "H2O", "formula": "H2O", "covered_by": "hfac*, 3 in the cell, or 1.7 a nm²", "abbreviations": {"hfac": "hexafluoroacetylacetonate, C5HO2F6"}, "face": "Rh(211)", "about": "Part of a network of reactions for the thermal atomic layer deposition of Rh on itself. The slab was cut from the crystal at rev-vdW-DF2's lattice (a = 3.811 Å), and is 8.4 Å thick, with its lowest 50% of atoms held. It has (111) terraces three atoms wide, between (100) steps. In rev-vdW-DF2's tests of this slab with Cl, CO and an adatom, a finer k-mesh than the energies' moved an energy of adsorption by up to 0.02 eV (1.3%), a wider cell (where the site was the same) by 0.006 eV (0.4%), and more held layers by 0.03 eV (1.7%), where the percentages are of those energies' mean size. The clean slab has no moment in rev-vdW-DF2, but r²SCAN+rVV10 has a magnetic state that is 2 meV an atom lower, which isn't used.", "method": "Plane-wave PAW DFT in our DFT code. rev-vdW-DF2 made the structures and vibrations, from starts that learned potentials proposed, and r²SCAN+rVV10, optB88-vdW and RPBE are single points on those structures. optB88-vdW is close kin to rev-vdW-DF2, so their agreement shows little. RPBE has no dispersion, so it binds large fragments too weakly, to the slab and to each other. A star marks what is adsorbed. Energies are electronic, with no zero-point energy unless they say so. PET-MAD ran with D3 dispersion. The slab is Rh120, with its lowest 60 atoms held, in a cell of 1.78 nm² by 27.5 Å, with a dipole correction. Its k-mesh is 2×2 shifted for structures and 2×2 shifted for energies, which are extrapolated from a Gaussian smearing of 0.2 eV. Each energy had a search for lower electronic states. rev-vdW-DF2's also tested for a magnet, and the other methods have spin only where it found one. In a bond or a structure the slab's atoms are marked (s) and the layer's (l), and z is from the slab's highest atom under the layer alone. Atoms count as bonded within 1.22 times the sum of their covalent radii plus 0.1 Å, and hollows of different stacking aren't told apart. Wavenumbers are with the slab held still, so by the reduced mass the stretch of a bond to one of its atoms is too low, by up to about half where that atom is much the lighter. The layer is held still too, so the stretch of a heavy atom's bond to one of its light atoms can be several times too low. The layer's copies are spectators, and whatever the equation names is added to them. Every structure has that same count, which stay whole on the slab but are arranged anew, and its energy is taken against the layer alone, as its own search arranged it, which needn't be the lowest way. What is added can squeeze the spectators into the rest of a small cell, which can cost more than on a wide face at this coverage. Only a metal atom that is added, bare or in a complex, may bond to spectators, and not if one of its ligands is their like. Any other bond to one counts as another species, and so as another step. Whether such a layer would form, or last at a process's temperature, isn't tested here.", "the_layer_alone_in_rev-vdW-DF2": {"copies_by_their_bonds": {"C to 1 Rh (×2); O to 1 Rh (×2)": 3}}, "known_errors": ["Against 9 binding energies of H, O and small molecules on Ru, Rh and Ir, derived from measurements, the mean absolute error was 0.33 eV (29% of the mean size) in rev-vdW-DF2, 0.49 (43%) in r²SCAN+rVV10, 0.33 (29%) in optB88-vdW and 0.29 (25%) in RPBE. In rev-vdW-DF2, all of them were too strong. RPBE's error is mostly that of NH₃ and two alkanes, which it binds too weakly or not at all. In rev-vdW-DF2, 7 differences between them of over 0.2 eV (0.61 on average) were 25% off, and 100% had the right sign. So rev-vdW-DF2 missed our pass mark (0.2 eV and 25%, with differences under 50% off and 85% right in sign). Trends between faces are barely tested. No measured case had a halogen, a precursor or a large ligand, or was on Mo or a compound.", "That check is of clean faces. Among spectators only two values were checked, water's binding among O on Ru and CO's barrier to burning among O on Rh (with 0.44 of a layer, against the measured 0.5), and the mean absolute error was 0.18 eV (20% of the mean size) in rev-vdW-DF2, 0.33 (37%) in r²SCAN+rVV10, 0.18 (21%) in optB88-vdW and 0.27 (30%) in RPBE. These are too few for a pass.", "A lower arrangement may exist. A fragment that is no step's reactant has seldom had such a start.", "Of 161 random states and tops on covered faces, a search twice as long from another seed found one lower by over 0.1 eV for 29 (18%), by 1.12 eV at most, and only a higher one for 25. It found one for 1 of the 2 that had none.", "In 14 random cases with no spin in the narrower cells, VASP's r²SCAN+rVV10 gave the saddles' heights over their two ends within 0.008 eV of this program's on average (1.0% of their mean size), and 0.04 eV at worst."], "search": "The learned potential PET-MAD relaxed 66 starts, and then 32 changes to the lowest. Another learned potential relaxed the lowest again. DFT relaxed 4 of the proposed structures.", "reaction": "H2O(g) → H2O*", "its_energy_eV": {"covered": {"rev-vdW-DF2": -1.06, "r²SCAN+rVV10": -1.21, "optB88-vdW": -1.09, "RPBE": -0.52, "range": "0.69 eV, 71% of their mean size (0.15 eV without RPBE)", "signs": "agree"}, "clean": {"rev-vdW-DF2": -0.65, "r²SCAN+rVV10": -0.8, "optB88-vdW": -0.65, "RPBE": -0.23}}, "rise_from_the_clean_face_eV": {"rev-vdW-DF2": -0.41, "r²SCAN+rVV10": -0.41, "optB88-vdW": -0.43, "RPBE": -0.29, "range": "0.14 eV, 36% of their mean size (0.02 eV without RPBE)", "signs": "agree"}, "in_rev-vdW-DF2": {"bonded": "O to 1 Rh", "bonded_on_the_clean_face": "O to 1 Rh", "bonds_to_the_slab_Å": {"O1–Rh(s)": [2.17]}, "own_bonds_Å": {"O1–H2": 1.0, "O1–H3": 0.98}, "bader_charge_e": 0.11, "bader_charges_e": {"O1": -1.1, "H2": 0.62, "H3": 0.59}, "work_function_eV": {"the_layer_alone": 5.87, "with_it": 5.7}, "wavenumbers_cm-1": "110 189 311 420 645 826 1581 3201 3610", "to_the_nearest_spectators_Å": ["H2–O(l) 1.77", "H3–F(l) 2.09", "O1–F(l) 4.50"], "structure_Å": "O1 0.00 0.00 2.03; H2 0.19 -0.96 2.24; H3 0.84 0.48 2.15; Rh(s) -0.59 0.05 -0.05; O(l) 0.53 -2.67 1.99; F(l) 2.61 1.55 2.44; F(l) -4.49 0.37 1.91"}, "notes": ["Some of the clean face's values are from a cell of another width."], "run_times": ["a search for a fragment's layers with the learned potential PET-MAD (218 atoms): 7,872 s on 16 vCPUs (AMD EPYC).", "anneals by molecular dynamics, and relaxations with a learned potential, and not DFT (162 atoms): 142 s on one shared H100.", "relaxations with a learned potential, and not DFT, 2 runs (162 to 165 atoms): 3 s each on one shared H100.", "rev-vdW-DF2 relaxation of a slab in our DFT code, 9 runs (162 to 165 atoms): 314 to 812 s each on 16 vCPUs (AMD EPYC, Intel Xeon).", "rev-vdW-DF2 single point on a slab in our DFT code, with a search for lower electronic states, 5 runs (162 to 165 atoms): 86 to 895 s each on 16 vCPUs (AMD EPYC, Intel Xeon).", "a search for a fragment's poses with the learned potential PET-MAD (123 atoms): 554 s on 16 vCPUs (Intel Xeon).", "a search for a fragment's poses among spectators with the learned potential PET-MAD (165 atoms): 767 s on 16 vCPUs (AMD EPYC).", "r²SCAN+rVV10 single point on a slab in our DFT code, with a search for lower electronic states, 3 runs (162 to 165 atoms): 316 to 538 s each on 16 vCPUs (AMD EPYC).", "optB88-vdW single point on a slab in our DFT code, with a search for lower electronic states, 3 runs (162 to 165 atoms): 108 to 151 s each on 16 vCPUs (AMD EPYC).", "RPBE single point on a slab in our DFT code, with a search for lower electronic states, 3 runs (162 to 165 atoms): 92 to 134 s each on 16 vCPUs (AMD EPYC, Intel Xeon).", "rev-vdW-DF2 force constants of an adsorbate by finite differences in our DFT code (165 atoms): 1,033 s on 16 vCPUs (AMD EPYC)."]}